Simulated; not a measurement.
{"formula": "Cs3Rb2TlBr6", "space_group": "C2/m", "property": "refractive index and optical absorption", "method": {"name": "r²SCAN+rVV10 by independent particles, moved to HSE06's gap, without excitons, local fields, phonons or spin–orbit coupling", "program": "dft", "known_error": "In our tests on 54 crystals with direct gaps over 1.2 eV, it missed the refractive index measured below the gap by 3% on average, while Abbe numbers were about a quarter too high, and absorption near the edge was often only half the measured."}, "notes": ["If p, d or f levels of Tl form a band edge, spin–orbit coupling mixes them, which can shrink the spread between polarisations.", "The onsets share the error of HSE06's gap. In our tests on ten halides of Tl or Pb, HSE06 without spin–orbit coupling missed the measured gap by 0.3 eV on average, either way.", "In our tests on five halides of Tl or Pb, HSE06's gap with the coupling was 0.4 to 1.0 eV narrower than the measured one.", "Coordinates of k are in the reciprocal axes of the conventional cell.", "The remaining notes are on the crystal's structure and ground state.", "Without spin–orbit coupling, the gap in r²SCAN+rVV10 of a halide of Tl or Pb is typically about 10% too narrow.", "With spin–orbit coupling a gap in r²SCAN+rVV10 is usually too narrow, so it needn't be nearer the real one than the gap without."], "caution": "Some of these results are doubtful; see the notes after them.", "structure": {"cell": {"a": 21.561, "b": 4.93, "c": 9.902, "beta": 103.66}, "sites": [["Cs", "2a", 0, 0, 0], ["Cs", "4i", 0.3333, 0, 0.6643], ["Rb", "4i", 0.3343, 0, 0.1673], ["Tl", "2c", 0, 0, 0.5], ["Br", "4i", 0.1606, 0, 0.5919], ["Br", "4i", 0.1704, 0, 0.0757], ["Br", "4i", 0.497, 0, 0.2648]], "relaxed_in": "r²SCAN+rVV10", "starting_structure": "a calculated one from the Alexandria database"}, "values": {"refractive_index_at_long_wavelengths": 1.7, "electronic_permittivity": 2.9, "refractive_index_at_589_nm": 1.74, "birefringence_at_long_wavelengths": 0.004, "birefringence_at_589_nm": 0.005, "abbe_number": 28, "onset_of_direct_absorption_at_1_per_μm_eV": 4.77, "onset_above_band_gap_eV": 0.1, "onset_of_direct_absorption_at_10_per_μm_eV": 5.38, "direct_absorption_at_589_nm_per_μm": 0, "efficiency_of_an_ideal_solar_cell_0.5_μm_thick_by_direct_absorption_percent": 0.0}, "ground_state": {"method": "r²SCAN+rVV10", "program": "dft", "energy_above_hull_meV_per_atom": 33, "magnetic_order": "none"}, "notes_on_the_results": {"notes": ["Every transition is moved up by 0.56 eV, which makes the least direct gap 4.76 eV, as in HSE06. The band gap in HSE06 is 4.66 eV, and without phonons nothing is absorbed between the two.", "The transition across r²SCAN+rVV10's least direct gap, at the zone-boundary point k = (0, 0, 0.5), is allowed: its Kane energy 2|p|²/m is 1.25 eV, as a mean over polarisations.", "Some polarisation reaches 1 per μm at 4.76 eV, and at 5.21 eV all of them do, a spread of 0.44 eV. The first polarisation lies along c and the last at 30° from a, 75° apart.", "Up to 12 eV, the mean ε₂, smoothed by 0.1 eV, has peaks of 4.3 at 6.3 eV and 3.6 at 9.7 eV.", "Spin–orbit coupling, which is left out, narrows the least direct gap by 0.28 eV, and may move the onsets by as much."]}, "run_times": {"this_property": ["HSE06 single point with band energies (12 atoms, 15 k-points, bands at 6 k-points): 15 s on 16 vCPUs (Intel Xeon).", "r²SCAN+rVV10 single point with independent-particle optics (12 atoms, 36 k-points, 135 bands, k·p interpolation between the k-points): 85 s on 4 vCPUs (Intel Xeon).", "r²SCAN+rVV10 single point with independent-particle optics (12 atoms, 36 k-points, 1 k-point for the optics, 39 empty bands): 71 s on 4 vCPUs (Intel Xeon).", "Together these used 14 vCPU-minutes."]}}